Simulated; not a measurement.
{"what": "The least recoil energy that knocks HfF₃ off a surface, as in sputtering and in the ion step of plasma atomic layer etching", "surface": "bare monoclinic HfO₂(-111), then modified (O replaced by 2 F: 4 in the cell, or 3.1 per nm²)", "kick": "It's given to the group HfF₃, led by its Hf, with ligands that it shared with its neighbours, along the outward normal. All its atoms get the same velocity, whereas a real collision usually hits one. Of a recoil of the Hf alone, only 76% would be the motion of the group as a whole, so its threshold could be quite different.", "series": "Other records change the material, its ending, the modifier, its coverage, the kicked atoms or the angle.", "method": "Born–Oppenheimer molecular dynamics in plane-wave PAW DFT, with r²SCAN in VASP, a cutoff of 400 eV and no dipole correction. It has Γ alone, Gaussian smearing of 0.08 eV, whose free energy it follows, and the PAW files F, Hf_pv and O.", "search": "The kicked atoms are given one common velocity, and the rest start still, at 0 K. Velocity Verlet moves them on VASP's forces, with no thermostat and a time step that keeps each move under about 0.1 Å. As bonds stretch, the electrons are solved again from spin-polarised starts, and a lower state is taken. A trial near the threshold then goes back to about where that state became the lower. The energy that it still gains is added to the outward motion of the kicked atoms and their ligands. A trial ends once the leading atom has turned back, or has come clear, with whatever it carries, by 2.5 Å more than the covalent radii's sum and at least 4 Å, or by 0.8 Å less once it's over the whole slab and pulled by under 0.2 eV/Å. One that does neither in 1.6 ps or 700 steps, or that nears the slab's next image, counts as not leaving. One that is clear counts as leaving if it has energy to spare. That is its kinetic energy along the normal, less the binding that remains and the numerical drift of the total energy, of which a hot molecule, or one with atoms that weren't kicked, is charged only its rise's share. The binding comes from the slab and the fragment calculated apart, each neutral and as it stands. Kicks are tried until one that takes it off and one that doesn't lie within 6%. That assumes that a stronger kick never does less, which can fail where the atom runs into others or can take them with it. Where that seemed likely, a weaker kick was tried too.", "limits": "This is one site and one direction, and counts only the first flight. What leaves is taken to be neutral, and the electrons stay in their lowest state that was found. Their total spin is free to change, which a real flight may be too quick for, and would then cost more. There are no vibrations, which would spread the threshold, and no spin–orbit coupling, which would lower it for a heavy open-shell atom. It isn't the ion energy at which sputtering begins, since an ion passes on only part of its energy, and that has to be turned outwards.", "check_against_measurements": "Three thresholds in r²SCAN were checked against electron-beam damage. A threshold's largest part is the energy to free an atom, which was checked by 24 elements' cohesive energies, without zero-point or spin–orbit terms. In r²SCAN those are a mean of 0.36 eV (6%) off, and the differences between elements 0.51 eV (25%), of which 94% have the right sign. The three thresholds meet the marks that were set beforehand, and those differences miss theirs, of 20%. Neither check has a surface of this sort, so it's unchecked.", "slab": "Hf₃₆F₈O₆₈, over 131 Å². The slab was cut from the bulk crystal, with 3 trilayers, of which the lowest is held. Its back is bare and relaxed. The modified layer is the lowest, in r²SCAN+rVV10 in our DFT code, of those that learned potentials proposed after 8,748 trial structures. A plasma leaves a layer that is less ordered, and often thicker. Its lattice is r²SCAN+rVV10's, from our DFT code. Its free atoms were relaxed in r²SCAN in VASP, to a largest force of 0.03 eV/Å.", "threshold_in_r²SCAN": {"eV": 20.6, "between_eV": [20.05, 21.15], "found": "as the middle of those two kicks, to within 2.7%", "the_Hf_leaves_just_above_it_as": "HfF₃", "ratio_to_the_frozen_removal_energy": 1.05, "note": "After a kick of 20.05 eV, HfF₃ turns back, with any bonds to the slab stretched far or broken. It then still has 2.2 eV of sideways motion, and wasn't followed further, so it might bounce off, and a kick under this threshold remove it in the end."}, "the_kicked_atoms": {"about": "In r²SCAN, before the kick. Bonds are judged by distance, up to 1.25 times the covalent radii's sum, but none is counted between a compound's cations, and only one for an H on a non-metal. Bader's charges scatter by about 0.1 e between like atoms.", "kicked_mass_Da": 235.5, "depth_of_the_Hf_under_the_highest_atom_Å": 1.78, "bonds_to_the_rest_Å": {"Hf–O": [2.03, 2.04, 2.09, 2.14], "F–Hf": [2.08, 2.15, 2.15, 2.33]}, "bonds_within_the_group_Å": {"Hf–F": [2.1, 2.21, 2.34]}, "Bader_charges_e": {"the_kicked_Hf": 2.7, "the_whole_group": 0.42, "mean_of_the_atoms_that_hold_it": {"Hf": 2.67, "O": -1.29}}, "the_slab's_gap_on_these_k_points_eV": 4.55}, "frozen_removal_energy": {"about": "The energy to take the kicked atoms far away with every atom frozen, theirs and the slab's, as single points on the r²SCAN structure. The slab and the free atoms are each neutral, and each the lowest that a few starting spins led to. The other methods start from r²SCAN's electronic states, and only rVV10 has long-range dispersion. Nothing relaxes, so it's more than a desorption energy.", "eV": {"r²SCAN": 19.65, "r²SCAN+rVV10": 20.23, "PBEsol": 18.69, "RPBE": 15.91, "HSE06": 19.51}, "the_methods": "agree that it costs energy", "spread_eV": 4.32, "spread_%_of_r²SCAN's": 22.0, "moments_in_r²SCAN_μB": {"free HfF₃": 1, "the slab that is left": 1.0}}, "trials_in_r²SCAN": [{"kick_eV": 20.05, "outcome": "the Hf turned back, while still moving fast sideways", "after_fs": 615, "steps_calculated": 267, "highest_rise_of_the_group's_centre_Å": 4.69, "gained_by_changes_of_spin_state_eV": 0.01, "drift_of_the_total_energy_%_of_the_kick": 6.2}, {"kick_eV": 21.15, "outcome": "HfF₃ leaves", "after_fs": 300, "steps_calculated": 137, "highest_rise_of_the_group's_centre_Å": 5.57, "binding_that_remains_eV": 0.46, "spare_eV": 0.04, "gained_by_changes_of_spin_state_eV": 0.01, "drift_of_the_total_energy_%_of_the_kick": 3.6}, {"kick_eV": 22.14, "outcome": "HfF₃ leaves", "after_fs": 257, "steps_calculated": 127, "highest_rise_of_the_group's_centre_Å": 5.68, "binding_that_remains_eV": 0.49, "spare_eV": 1.21, "gained_by_changes_of_spin_state_eV": 0.04, "drift_of_the_total_energy_%_of_the_kick": 3.3}, {"kick_eV": 23.61, "outcome": "HfF₃ leaves", "after_fs": 228, "steps_calculated": 123, "highest_rise_of_the_group's_centre_Å": 5.83, "kinetic_energy_along_the_normal_eV": 3.84, "binding_that_remains_eV": 0.54, "spare_eV": 2.97, "gained_by_changes_of_spin_state_eV": 0.02, "drift_of_the_total_energy_%_of_the_kick": 2.7}, {"kick_eV": 27.81, "outcome": "HfF₃ leaves", "after_fs": 162, "steps_calculated": 88, "highest_rise_of_the_group's_centre_Å": 5.38, "kinetic_energy_along_the_normal_eV": 9.33, "binding_that_remains_eV": 0.49, "spare_eV": 8.44, "gained_by_changes_of_spin_state_eV": 0.01, "drift_of_the_total_energy_%_of_the_kick": 2.1}], "the_slowest_flight_that_left": {"about": "In r²SCAN, after the kick of 21.15 eV. The rise, the kinetic energy and the pull are along the normal, for the centre of mass of the kicked atoms with any ligands that hung on them, less any that have broken away. Their moment is that within the PAW spheres, which hold only part of it.", "columns": ["fs", "rise_Å", "kinetic_energy_eV", "the_cell's_potential_energy_eV", "pull_back_eV_per_Å", "moment_μB"], "rows": [[13.96, 0.57, 18.13, 2.67, 8.32, 0.0], [27.86, 1.07, 13.94, 5.25, 7.37, 0.0], [42.99, 1.55, 11.15, 7.19, 4.38, 0.0], [58.63, 2.0, 9.37, 8.4, 3.81, 0.0], [78.96, 2.53, 7.26, 9.99, 3.95, 0.0], [101.11, 3.04, 5.56, 11.15, 2.76, 0.0], [124.65, 3.51, 4.29, 12.24, 2.68, 0.0], [153.62, 4.01, 2.97, 12.63, 2.7, 0.0], [189.55, 4.5, 1.86, 13.38, 1.7, 0.0], [235.22, 5.0, 1.13, 14.13, 1.15, 0.0], [293.7, 5.52, 0.85, 14.1, 0.21, 0.26]], "hardest_pull_eV_per_Å": 8.8, "at_a_rise_of_Å": 0.74, "as_HfF₃_comes_clear": {"angle_from_the_normal_deg": 56, "kinetic_energy_of_its_sideways_motion_eV": 1.88, "kinetic_energy_of_its_rotation_and_vibration_eV": 2.25, "kinetic_energy_of_the_slab_eV": 3.0, "largest_move_of_an_atom_of_the_slab_Å": 1.59}}, "tests_of_the_method": {"The frozen removal energy in r²SCAN on a shifted 2×2 mesh": {"eV": 19.66, "difference_eV": 0.01, "difference_%": 0.1}}, "structure": {"about": "In Å, with atoms counted from 0.", "cell": [[11.87, 0.0, 0.0], [-4.945, 11.033, 0.0], [0.0, 0.0, 23.6]], "symbols": ["O", "O", "O", "O", "O", "O", "O", "O", "O", "Hf", "Hf", "Hf", "O", "O", "O", "Hf", "Hf", "Hf", "Hf", "Hf", "Hf", "O", "O", "O", "Hf", "Hf", "Hf", "O", "O", "O", "O", "O", "O", "O", "O", "O", "O", "O", "O", "O", "O", "O", "O", "O", "O", "Hf", "Hf", "Hf", "O", "O", "O", "Hf", "Hf", "Hf", "Hf", "Hf", "Hf", "O", "O", "O", "Hf", "Hf", "Hf", "O", "O", "O", "O", "O", "O", "O", "O", "O", "O", "O", "O", "O", "O", "O", "O", "O", "O", "Hf", "Hf", "Hf", "O", "O", "O", "Hf", "Hf", "Hf", "Hf", "Hf", "Hf", "O", "O", "O", "Hf", "Hf", "Hf", "O", "O", "O", "O", "O", "F", "F", "F", "F", "F", "F", "F", "F"], "positions": [[-3.286, 10.529, 2.0], [2.319, 6.852, 2.0], [7.924, 3.174, 2.0], [4.985, 4.093, 2.448], [10.59, 0.416, 2.448], [-0.62, 7.771, 2.448], [4.385, 0.5, 2.553], [5.045, 7.855, 2.553], [-1.22, 4.177, 2.553], [-1.768, 9.662, 2.904], [3.837, 5.984, 2.904], [9.442, 2.306, 2.904], [2.559, 4.306, 2.949], [8.164, 0.628, 2.949], [-3.046, 7.983, 2.949], [3.79, 2.556, 3.16], [4.451, 9.911, 3.16], [-1.815, 6.234, 3.16], [0.645, 3.773, 3.445], [6.25, 0.095, 3.445], [6.91, 7.45, 3.445], [1.771, 1.988, 3.136], [2.431, 9.343, 3.136], [8.036, 5.665, 3.136], [0.579, 0.316, 3.425], [1.239, 7.671, 3.425], [6.844, 3.994, 3.425], [5.826, 2.098, 3.943], [6.486, 9.454, 3.943], [0.221, 5.776, 3.943], [0.09, 9.564, 4.154], [5.695, 5.886, 4.154], [-0.571, 2.208, 4.154], [-2.697, 10.416, 4.492], [2.908, 6.738, 4.492], [8.513, 3.06, 4.492], [3.741, 2.903, 5.126], [4.389, 10.263, 5.135], [-1.868, 6.595, 5.108], [1.038, 3.831, 5.483], [6.66, 0.176, 5.514], [7.294, 7.534, 5.493], [0.233, 0.283, 5.734], [0.9, 7.649, 5.73], [6.5, 3.941, 5.73], [5.496, 2.02, 6.026], [6.13, 9.389, 6.055], [-0.102, 5.701, 6.014], [4.22, 0.432, 6.16], [4.868, 7.768, 6.181], [-1.387, 4.107, 6.159], [0.375, 9.631, 6.292], [5.973, 5.932, 6.247], [-0.289, 2.261, 6.281], [-2.678, 10.877, 6.456], [2.917, 7.17, 6.479], [8.546, 3.512, 6.451], [-1.549, 9.044, 6.556], [4.058, 5.344, 6.563], [9.654, 1.679, 6.559], [2.759, 3.795, 6.742], [8.421, 0.083, 6.802], [-2.837, 7.484, 6.711], [1.782, 1.835, 7.064], [2.429, 9.178, 7.103], [8.047, 5.514, 7.011], [1.622, 5.593, 7.214], [7.244, 1.924, 7.315], [-3.961, 9.299, 7.267], [4.499, 2.867, 7.605], [5.12, 10.166, 7.628], [-1.129, 6.546, 7.563], [0.43, 10.172, 8.314], [6.082, 6.45, 8.255], [-0.174, 2.824, 8.272], [-2.296, 10.957, 8.535], [3.26, 7.177, 8.587], [8.899, 3.636, 8.538], [2.446, 3.724, 8.854], [8.036, 0.007, 8.97], [-3.177, 7.377, 8.806], [1.475, 1.719, 9.175], [2.146, 9.082, 9.192], [7.798, 5.42, 9.129], [0.24, 0.125, 9.343], [0.889, 7.505, 9.374], [6.511, 3.837, 9.397], [2.03, 5.686, 9.514], [7.585, 2.035, 9.408], [-3.525, 9.4, 9.425], [4.513, 3.253, 9.54], [5.23, 10.448, 9.748], [-1.083, 6.913, 9.493], [5.731, 1.486, 9.939], [6.454, 8.754, 9.905], [0.059, 5.103, 9.747], [-0.689, 10.849, 9.853], [5.02, 7.115, 9.771], [-1.293, 3.589, 9.79], [-1.475, 8.862, 9.94], [4.145, 5.246, 10.064], [3.284, 1.724, 10.186], [3.929, 8.862, 10.205], [-2.336, 5.406, 10.226], [2.048, 6.114, 11.392], [5.118, 11.035, 11.57], [6.683, 6.212, 10.734], [8.675, 2.889, 10.961], [0.264, 2.545, 10.746], [4.915, 12.558, 9.472], [-2.762, 10.545, 11.006], [0.999, 9.914, 10.771]], "held_atoms": [0, 1, 2, 3, 4, 5, 6, 7, 8, 9, 10, 11, 12, 13, 14, 15, 16, 17, 18, 19, 20, 21, 22, 23, 24, 25, 26, 27, 28, 29, 30, 31, 32, 33, 34, 35], "kicked_atoms": [98, 108, 109, 107], "direction_of_the_kick": [0, 0, 1], "moves_of_over_0.2_Å_by_the_end_of_the_trial_at_21.15_eV": {"O 37": [0.07, -0.19, -0.02], "O 48": [0.1, -0.13, 0.19], "Hf 51": [0.16, -0.11, 0.11], "Hf 54": [0.16, -0.21, 0.06], "O 66": [-0.04, -0.11, 0.19], "O 71": [-0.07, -0.28, 0.12], "O 72": [0.02, -0.27, 0.13], "O 73": [-0.09, -0.39, 0.51], "O 74": [0.03, -0.45, 0.04], "O 77": [-0.48, -0.07, 0.18], "O 78": [-0.14, -0.13, 0.05], "O 80": [-0.11, -0.22, 0.08], "Hf 81": [0.06, -0.14, -0.13], "Hf 82": [0.02, -0.28, 0.18], "Hf 83": [-0.23, -0.22, 0.56], "O 84": [0.05, -0.2, 0.23], "O 86": [-0.12, -0.31, 0.91], "Hf 87": [-0.19, -0.11, 0.2], "Hf 88": [-0.28, -0.13, -0.14], "Hf 89": [-0.02, -0.26, 0.2], "Hf 90": [-0.16, -0.15, 0.21], "Hf 91": [-0.03, 0.01, -0.23], "Hf 92": [-0.06, -0.38, 0.13], "O 93": [-0.17, -0.3, -0.15], "O 95": [0.05, 0.01, 0.52], "Hf 96": [-0.06, -0.27, 0.14], "Hf 97": [-0.16, -0.01, 0.4], "Hf 98": [-0.67, 2.47, 5.67], "O 99": [-0.05, -0.26, 0.04], "O 100": [-0.21, -0.17, 0.25], "O 101": [-0.13, -0.04, 0.2], "O 102": [0.04, 0.16, 0.12], "O 103": [-0.37, 0.33, 0.54], "F 104": [0.59, 0.94, -0.28], "F 105": [-0.46, 1.11, -1.04], "F 106": [-0.19, 0.03, 0.55], "F 107": [1.5, 4.57, 3.27], "F 108": [-0.51, 2.7, 4.77], "F 109": [-0.35, 4.74, 7.71], "F 110": [0.05, -0.35, 0.23], "F 111": [0.04, -0.17, 0.13]}}, "run_times": ["r²SCAN relaxation in VASP (112 atoms): 1,194 s on 32 vCPUs (AMD EPYC).", "single point in VASP (r²SCAN), 8 runs (108 to 112 atoms): 112 to 1,980 s each on 32 vCPUs (AMD EPYC, Intel Xeon).", "single points of a free atom or molecule in VASP, in several spin states (r²SCAN), 5 runs (4 atoms): 179 to 331 s each on 16 vCPUs (AMD EPYC, Intel Xeon).", "a leg of a r²SCAN trajectory in VASP, 24 runs (112 atoms): 2,713 to 12,968 s each on 32 vCPUs (AMD EPYC).", "single points in VASP (r²SCAN, r²SCAN+rVV10, PBEsol, RPBE), 2 runs (108 to 112 atoms): 199 to 520 s each on 32 vCPUs (AMD EPYC, Intel Xeon).", "single points of a free atom or molecule in VASP, in several spin states (r²SCAN, r²SCAN+rVV10, PBEsol, RPBE) (4 atoms): 314 s on 16 vCPUs (Intel Xeon).", "r²SCAN single point in VASP, with Bader's charges by critic2 (112 atoms): 218 s on 32 vCPUs (AMD EPYC).", "single points in VASP (r²SCAN, HSE06), 2 runs (108 to 112 atoms): 929 to 3,020 s each on 32 vCPUs (AMD EPYC).", "single points of a free atom or molecule in VASP, in several spin states (r²SCAN, HSE06) (4 atoms): 204 s on 16 vCPUs (AMD EPYC)."]}